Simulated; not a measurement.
{"material": "I4/mcm CuAl₂(101) on I4/mcm Mo₅Si₃(100)", "family": "joints between two conductors", "design": {"substrate": "Mo5Si3", "film": "CuAl2", "fit": 1}, "method": "One abrupt interface between two stoichiometric slabs in vacuum, at 0 K, with the film strained to the substrate. Each crystal was relaxed beforehand in r²SCAN+rVV10 in VASP. The learned potential PET-MAD ranked its faces and endings, and with D3 chose the arrangement, and but for a ferromagnet set the film's thinning and inner displacements and each slab's far face, which DFT holds as they are. r²SCAN+rVV10 in our DFT code (PAW, 480 eV, dipole correction) relaxed up to 6 Å on each side of the interface, and the same atoms of each slab alone, for up to three pairs of endings. The values are those of the pair with the highest work of separation less what its two cuts cost in the potential.", "check_against_measurements": {"summary": "The works were compared with published values for 30 pairs. The 6 pairs of solid elements, whose values rest on estimated surface energies, were 0.27 J/m² off (root mean square), but the 24 of a metal on a carbide, nitride or boride, mostly measured as liquid drops and then raised by 28% (the median by which the solid metals' calculated surface energies exceed their liquids' measured surface tensions), were 1.3 J/m² too high on average, and their differences hardly beat predicting none (1.15 against 1.26 J/m²). The work functions of 41 faces, nearly all of elements, were 0.31 eV off, and 0.11 eV too low on average. Works between other compounds, and the distance, are unchecked. About a fifth of the library was added after this comparison: most of its magnets, ordered alloys and semimetals, every crystal of over 24 atoms, and those with Pr, Nd or a noble gas.", "properties": {"work of separation": {"bar": "missed, with an error in a change of 1.18 J/m², against a bar of 0.45 and 1.44 for predicting no change", "least_change_taken_as_resolved": "1.45 J/m²"}, "contact potential": {"bar": "missed, with an error in a change of 0.41 eV, against a bar of 0.30 and 0.82 for predicting no change", "least_change_taken_as_resolved": "0.45 eV"}}}, "known_limit": "Where a line on other endings gives only their values, their warnings weren't printed. Such an ending may have a field, charge in its bands, next to no gap or rearranged atoms, as about half of those in a test of junctions did.", "warnings": ["Nothing tests whether the two crystals would react, or whether this interface could be grown. Other faces, endings or oxygen contents can give very different values."], "caution": "Some of these results are doubtful; see the notes after them.", "substrate": {"formula": "Mo5Si3", "space_group": "I4/mcm", "lattice_lengths_A": [9.634, 9.634, 4.892], "face": "(100)", "cells_in_the_ending": 1, "outer_planes_before_relaxing": "Mo₂, Mo₂Si₂ at 0.7 Å, Mo₂ at 1.5 Å, Si₂ at 2.4 Å", "bare_work_function_eV": 4.32}, "film": {"formula": "CuAl2", "space_group": "I4/mcm", "lattice_lengths_A": [5.99, 5.99, 4.791], "face": "(101)", "cells_in_the_ending": 1, "outer_planes_before_relaxing": "Al, Cu at 0.3 Å, Al at 0.7 Å, Al at 1.9 Å", "bare_work_function_eV": 4.61}, "fit": "4 cells of CuAl₂(101) on 2 of Mo₅Si₃(100), with [1-1-1] along [001], in 94.3 Å² and 180 atoms; the film is strained by +2.1% and +0.4% in the plane and −1.2% along its normal", "values": {"work_of_separation_J_per_m2": 3.74, "shortest_distance_across_A": 2.29, "contact_potential_eV": 0.3}, "standard_errors": {}, "definitions": {"work_of_separation_J_per_m2": "The energy to part the interface into two relaxed slabs, with the film still strained.", "shortest_distance_across_A": "The shortest distance between an atom of the substrate and one of the film.", "contact_potential_eV": "The film's work function less the substrate's, on the bare faces that join."}, "search": ["the learned potential PET-MAD, with D3's dispersion, relaxed 30 placings of 3 pairs of endings, and has a work of separation of 4.11 J/m² for this one", "Mo₅Si₃ ends, before relaxing and in one cell of its face, in Mo₂, Mo₂Si₂ at 0.7 Å, Mo₂ at 1.5 Å, Si₂ at 2.4 Å", "CuAl₂ ends, before relaxing and in one cell of its face, in Al, Cu at 0.3 Å, Al at 0.7 Å, Al at 1.9 Å"], "other_endings": ["in the same DFT with Mo₅Si₃ ending in Mo₂, Si₂ at 1.0 Å, Mo₂ at 1.9 Å, Mo₂Si₂ at 2.7 Å, which ranks 0.39 J/m² behind: contact potential +0.44 eV and work of separation 3.12 J/m²", "in the same DFT with Mo₅Si₃ ending in Si₂, Mo₂ at 0.5 Å, Mo₂ at 1.0 Å, Si₂ at 1.6 Å, which ranks 0.84 J/m² behind: contact potential +0.00 eV and work of separation 2.89 J/m²"], "bonding": "shortest distance across 2.29 Å (Cu–Si, the film's atom first); contacts within 1.17 times their covalent radii and 0.7 Å of both atoms' shortest: Cu–Si 4.2 per nm² at 2.29–2.55 Å, Cu–Mo 10.6 per nm² at 2.60–2.98 Å, Al–Mo 32.9 per nm² at 2.60–2.96 Å, Al–Si 1.1 per nm² at 2.62 Å", "structure": {"cell_A": [[4.892, 0.0, 0.0], [0.0, 19.267, 0.0], [0.0, 0.0, 40.32]], "symbols": "Si Si Mo Mo Mo Mo Si Si Mo Mo Mo Mo Si Si Mo Mo Si Si Mo Mo Mo Mo Si Si Mo Mo Mo Mo Si Si Mo Mo Si Si Mo Mo Mo Mo Si Si Mo Mo Mo Mo Si Si Mo Mo Si Si Mo Mo Mo Mo Si Si Mo Mo Mo Mo Si Si Mo Mo Si Si Mo Mo Mo Mo Si Si Mo Mo Mo Mo Si Si Mo Mo Si Si Mo Mo Mo Mo Si Si Mo Mo Mo Mo Si Si Mo Mo Al Cu Al Al Cu Al Al Cu Al Al Cu Al Al Cu Al Al Cu Al Al Cu Al Al Cu Al Al Cu Al Al Cu Al Al Cu Al Al Cu Al Al Cu Al Al Cu Al Al Cu Al Al Cu Al Al Cu Al Al Cu Al Al Cu Al Al Cu Al Al Cu Al Al Cu Al Al Cu Al Al Cu Al Al Cu Al Al Cu Al Al Cu Al Al Cu Al", "substrate_atoms": 96, "positions_from_the_learned_potential_A": [[2.43, 1.57, 7.02], [0.0, 8.07, 7.02], [2.45, 4.0, 7.73], [0.0, 5.63, 7.73], [4.89, 0.71, 8.12], [2.45, 8.92, 8.13], [0.01, 3.2, 8.5], [2.45, 6.43, 8.5], [0.0, 7.47, 9.49], [2.45, 2.17, 9.49], [3.67, 4.82, 10.2], [1.22, 4.82, 10.2], [3.67, 0.0, 10.23], [1.22, 0.0, 10.23], [0.0, 2.19, 10.94], [2.45, 7.45, 10.94], [0.0, 6.43, 11.83], [2.45, 3.2, 11.83], [0.0, 8.89, 12.36], [2.45, 0.74, 12.36], [2.45, 5.56, 12.86], [4.89, 4.08, 12.86], [2.45, 8.02, 13.41], [4.89, 1.61, 13.41], [2.45, 2.66, 14.28], [4.89, 6.97, 14.28], [1.22, 0.0, 15.02], [3.67, 0.0, 15.02], [1.22, 4.82, 15.02], [3.67, 4.82, 15.02], [2.44, 6.96, 15.75], [4.89, 2.67, 15.75], [2.44, 1.61, 16.62], [4.89, 8.0, 16.62], [2.43, 4.07, 17.17], [4.88, 5.54, 17.19], [4.88, 0.73, 17.66], [2.45, 8.91, 17.64], [4.87, 3.15, 18.25], [2.43, 6.44, 18.22], [4.88, 7.48, 19.07], [2.41, 2.16, 19.03], [3.62, 4.78, 19.8], [1.18, 4.78, 19.8], [3.69, 19.24, 19.81], [1.27, 0.04, 19.79], [4.79, 2.02, 20.65], [2.41, 7.53, 20.5], [2.43, 11.2, 7.02], [0.0, 17.7, 7.02], [2.45, 13.64, 7.73], [0.0, 15.27, 7.73], [4.89, 10.34, 8.12], [2.45, 18.56, 8.13], [0.01, 12.84, 8.5], [2.45, 16.07, 8.5], [0.0, 17.1, 9.49], [2.45, 11.81, 9.49], [3.67, 14.45, 10.2], [1.22, 14.45, 10.2], [3.67, 9.63, 10.23], [1.22, 9.64, 10.23], [0.0, 11.82, 10.94], [2.45, 17.08, 10.94], [0.0, 16.07, 11.83], [2.45, 12.84, 11.83], [0.0, 18.53, 12.36], [2.45, 10.37, 12.36], [2.45, 15.19, 12.86], [4.89, 13.71, 12.86], [2.45, 17.66, 13.41], [4.89, 11.24, 13.41], [2.45, 12.29, 14.28], [4.89, 16.61, 14.28], [1.22, 9.63, 15.02], [3.67, 9.63, 15.02], [1.22, 14.45, 15.02], [3.67, 14.45, 15.02], [2.45, 16.6, 15.76], [0.0, 12.3, 15.72], [2.45, 11.26, 16.6], [0.01, 17.65, 16.62], [2.46, 13.72, 17.17], [0.01, 15.2, 17.18], [4.89, 10.34, 17.65], [2.45, 18.52, 17.66], [0.02, 12.83, 18.15], [2.47, 16.1, 18.27], [0.06, 17.1, 19.05], [2.48, 11.78, 19.02], [3.67, 14.42, 19.8], [1.26, 14.41, 19.79], [3.66, 9.63, 19.87], [1.28, 9.68, 19.79], [4.88, 11.75, 20.39], [2.54, 17.2, 20.65], [2.72, 5.27, 33.3], [2.29, 7.68, 33.1], [4.76, 7.06, 32.68], [4.73, 4.52, 31.58], [1.04, 8.72, 31.21], [2.24, 6.49, 30.85], [4.64, 7.13, 29.71], [1.02, 4.87, 29.36], [2.25, 9.02, 29.01], [2.26, 6.55, 27.9], [4.71, 5.84, 27.53], [4.75, 8.42, 27.19], [2.21, 9.02, 25.92], [3.48, 6.91, 25.72], [1.13, 6.34, 25.43], [4.57, 8.43, 24.08], [2.16, 7.65, 23.47], [4.06, 5.47, 23.95], [2.25, 5.5, 22.15], [0.23, 8.99, 21.73], [4.79, 6.59, 21.55], [3.95, 0.45, 33.3], [3.52, 2.86, 33.1], [1.09, 2.24, 32.68], [1.07, 18.97, 31.58], [2.27, 3.91, 31.21], [3.47, 1.67, 30.85], [0.97, 2.31, 29.71], [2.24, 0.05, 29.36], [3.47, 4.2, 29.01], [3.48, 1.73, 27.9], [1.04, 1.03, 27.53], [1.08, 3.6, 27.19], [3.46, 4.09, 26.14], [4.82, 1.96, 25.61], [2.42, 1.14, 25.28], [1.3, 3.77, 24.35], [3.6, 2.89, 23.72], [0.57, 1.21, 23.29], [3.0, 0.34, 22.26], [0.06, 4.18, 22.14], [2.32, 2.94, 21.57], [0.28, 14.9, 33.3], [4.74, 17.31, 33.1], [2.31, 16.69, 32.68], [2.29, 14.16, 31.58], [3.49, 18.36, 31.21], [4.69, 16.12, 30.85], [2.19, 16.76, 29.71], [3.46, 14.5, 29.36], [4.69, 18.65, 29.01], [4.7, 16.18, 27.9], [2.26, 15.48, 27.53], [2.31, 18.05, 27.19], [4.64, 18.74, 25.98], [0.88, 16.59, 25.69], [3.26, 15.96, 25.34], [1.77, 17.51, 23.48], [4.2, 17.58, 23.67], [0.45, 15.08, 23.93], [0.1, 16.16, 21.52], [0.32, 18.6, 21.71], [2.6, 15.09, 22.27], [1.5, 10.08, 33.3], [1.07, 12.49, 33.1], [3.53, 11.87, 32.68], [3.51, 9.34, 31.58], [4.71, 13.54, 31.21], [1.02, 11.3, 30.85], [3.42, 11.94, 29.71], [4.69, 9.68, 29.36], [1.02, 13.83, 29.01], [1.03, 11.37, 27.9], [3.48, 10.66, 27.53], [3.53, 13.23, 27.19], [1.03, 13.76, 26.16], [2.28, 11.56, 25.66], [4.77, 10.86, 25.43], [3.43, 13.31, 24.34], [1.03, 12.58, 23.86], [1.84, 10.14, 23.41], [4.23, 11.02, 22.82], [4.72, 13.68, 22.1], [2.39, 12.51, 21.58]], "relaxed_positions_A": [[2.43, 1.57, 7.02], [0.0, 8.07, 7.02], [2.45, 4.0, 7.73], [0.0, 5.63, 7.73], [4.89, 0.71, 8.12], [2.45, 8.92, 8.13], [0.01, 3.2, 8.5], [2.45, 6.43, 8.5], [0.0, 7.47, 9.49], [2.45, 2.17, 9.49], [3.67, 4.82, 10.2], [1.22, 4.82, 10.2], [3.67, 0.0, 10.23], [1.22, 0.0, 10.23], [0.0, 2.19, 10.94], [2.45, 7.45, 10.94], [0.0, 6.43, 11.83], [2.45, 3.2, 11.83], [0.0, 8.89, 12.36], [2.45, 0.74, 12.36], [2.45, 5.56, 12.86], [4.89, 4.08, 12.86], [2.45, 8.02, 13.41], [4.89, 1.61, 13.41], [2.45, 2.66, 14.28], [4.89, 6.97, 14.28], [1.22, 0.0, 15.02], [3.67, 0.0, 15.02], [1.22, 4.82, 15.02], [3.67, 4.82, 15.02], [2.45, 6.97, 15.75], [4.89, 2.67, 15.77], [2.44, 1.6, 16.62], [4.9, 8.01, 16.61], [2.43, 4.07, 17.17], [4.88, 5.54, 17.19], [4.88, 0.75, 17.67], [2.47, 8.89, 17.65], [4.88, 3.16, 18.28], [2.44, 6.42, 18.22], [4.89, 7.48, 19.04], [2.42, 2.16, 19.04], [3.63, 4.8, 19.81], [1.18, 4.8, 19.82], [3.69, 19.25, 19.83], [1.27, 0.04, 19.82], [4.79, 2.03, 20.69], [2.45, 7.5, 20.48], [2.43, 11.2, 7.02], [0.0, 17.7, 7.02], [2.45, 13.64, 7.73], [0.0, 15.27, 7.73], [4.89, 10.34, 8.12], [2.45, 18.56, 8.13], [0.01, 12.84, 8.5], [2.45, 16.07, 8.5], [0.0, 17.1, 9.49], [2.45, 11.81, 9.49], [3.67, 14.45, 10.2], [1.22, 14.45, 10.2], [3.67, 9.63, 10.23], [1.22, 9.64, 10.23], [0.0, 11.82, 10.94], [2.45, 17.08, 10.94], [0.0, 16.07, 11.83], [2.45, 12.84, 11.83], [0.0, 18.53, 12.36], [2.45, 10.37, 12.36], [2.45, 15.19, 12.86], [4.89, 13.71, 12.86], [2.45, 17.66, 13.41], [4.89, 11.24, 13.41], [2.45, 12.29, 14.28], [4.89, 16.61, 14.28], [1.22, 9.63, 15.02], [3.67, 9.63, 15.02], [1.22, 14.45, 15.02], [3.67, 14.45, 15.02], [2.45, 16.6, 15.77], [0.0, 12.29, 15.74], [2.45, 11.24, 16.6], [0.01, 17.66, 16.62], [2.46, 13.73, 17.17], [0.02, 15.2, 17.19], [4.9, 10.34, 17.66], [2.46, 18.5, 17.67], [0.02, 12.85, 18.18], [2.48, 16.09, 18.3], [0.05, 17.11, 19.06], [2.49, 11.79, 19.02], [3.66, 14.42, 19.84], [1.26, 14.41, 19.82], [3.7, 9.62, 19.91], [1.31, 9.66, 19.8], [4.91, 11.74, 20.39], [2.54, 17.21, 20.72], [2.65, 5.34, 33.37], [2.22, 7.75, 33.17], [4.68, 7.12, 32.75], [4.66, 4.59, 31.65], [0.97, 8.79, 31.28], [2.17, 6.56, 30.92], [4.57, 7.2, 29.78], [0.95, 4.94, 29.43], [2.17, 9.09, 29.08], [2.18, 6.62, 27.97], [4.64, 5.91, 27.6], [4.68, 8.49, 27.26], [2.15, 9.07, 26.04], [3.43, 6.96, 25.76], [1.1, 6.34, 25.51], [4.54, 8.48, 24.11], [2.1, 7.67, 23.44], [4.09, 5.56, 23.97], [2.26, 5.49, 22.18], [0.41, 9.02, 21.8], [4.81, 6.64, 21.58], [3.88, 0.52, 33.37], [3.45, 2.93, 33.17], [1.02, 2.31, 32.75], [1.0, 19.04, 31.65], [2.19, 3.98, 31.28], [3.4, 1.74, 30.92], [0.9, 2.38, 29.78], [2.17, 0.12, 29.43], [3.4, 4.27, 29.08], [3.41, 1.8, 27.97], [0.97, 1.1, 27.6], [1.01, 3.67, 27.26], [3.42, 4.18, 26.19], [4.76, 1.99, 25.65], [2.36, 1.22, 25.35], [1.23, 3.81, 24.4], [3.54, 3.0, 23.8], [0.56, 1.29, 23.3], [2.99, 0.34, 22.33], [0.01, 4.21, 22.15], [2.32, 2.94, 21.58], [0.21, 14.97, 33.37], [4.67, 17.38, 33.17], [2.24, 16.76, 32.75], [2.22, 14.23, 31.65], [3.42, 18.43, 31.28], [4.62, 16.19, 30.92], [2.12, 16.83, 29.78], [3.39, 14.57, 29.43], [4.62, 18.72, 29.08], [4.63, 16.25, 27.97], [2.19, 15.55, 27.6], [2.24, 18.12, 27.26], [4.57, 18.77, 26.04], [0.82, 16.62, 25.75], [3.2, 15.94, 25.39], [1.76, 17.52, 23.51], [4.19, 17.51, 23.69], [0.43, 15.1, 23.96], [0.11, 16.17, 21.54], [0.3, 18.61, 21.77], [2.62, 15.1, 22.31], [1.43, 10.15, 33.37], [1.0, 12.56, 33.17], [3.46, 11.94, 32.75], [3.44, 9.41, 31.65], [4.64, 13.61, 31.28], [0.95, 11.37, 30.92], [3.35, 12.01, 29.78], [4.62, 9.75, 29.43], [0.95, 13.9, 29.08], [0.96, 11.43, 27.97], [3.41, 10.73, 27.6], [3.46, 13.3, 27.26], [0.94, 13.84, 26.24], [2.18, 11.62, 25.77], [4.67, 10.92, 25.48], [3.37, 13.31, 24.37], [0.97, 12.63, 23.96], [1.93, 10.22, 23.56], [4.31, 11.02, 22.82], [4.74, 13.67, 22.12], [2.39, 12.49, 21.61]], "largest_force_eV_per_A": 0.035}, "notes_on_the_results": {"warnings": ["The interface has rearranged, moving an atom of Al in CuAl₂ by 3.1 Å. The work includes that, and another search could end elsewhere."]}, "run_times": ["structure search with the learned potential PET-MAD and D3 (180 atoms): 471 s on 16 vCPUs (AMD EPYC).", "r²SCAN+rVV10 relaxation of a slab in our DFT code, 7 runs (84 to 180 atoms): 95 to 638 s each on 16 vCPUs (AMD EPYC, Intel Xeon).", "r²SCAN+rVV10 single point of a slab in our DFT code, 3 runs (180 atoms): 190 to 326 s each on 60 vCPUs (AMD EPYC, Intel Xeon).", "r²SCAN+rVV10 single point of a slab in our DFT code, 4 runs (84 to 96 atoms): 57 to 127 s each on 16 vCPUs (AMD EPYC)."]}